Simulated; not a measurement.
{"formula": "Tb2Ni12P7", "space_group": "P-6", "property": "orbital make-up of the electronic states", "method": {"name": "r²SCAN, with Löwdin's projections of the states", "program": "our DFT code", "known_error": "In our tests on 61 crystals, our DFT code and VASP agreed within 0.05 eV on a centre and 1 point on a share nine times in ten, but another choice of orbitals often changes a share by 10 to 60% of itself, and typically moves a centre by 0.1 eV, or by 0.3 for an early metal's d and 0.7 for a metal's p."}, "notes": ["Our DFT code projects the states on free atoms' orbitals, made orthogonal by Löwdin's method, and our own script averages over energy, so counts and shares are approximate.", "A shell's centre is the mean energy of the middle 80% of its filled states, over all its element's atoms, and its marks are the means around their 10% and 90% points. Its count includes its share of the bonds, so a formally empty shell has one too.", "Energies are from the Fermi level, and states are counted down to −12 eV, or −17 for Tb 5d and P 3p. A shell may have gaps between its marks, so its centre is a mean and needn't be a level. Weight in a distant band can pull a mark far out, and the centre too.", "Densities of states are of both spins, and are converged to about 5%, except beside narrow peaks and in dips. Those at the Fermi level are averaged over about 0.1 eV, so beside a steep edge they take in its tail.", "The rest of the states lies in shells that aren't named, such as most elements' outer s, or in no orbital, as between the atoms. Most metals' empty p shells aren't projected on, so their neighbours' counts and shares take in part of that weight.", "The d shell of Tb is wide enough to take in part of the neighbours' states, so its weight in the filled states and at the Fermi level can be too high.", "The remaining notes are on the crystal's structure and ground state.", "Tb is calculated as trivalent, with its 4f electrons held in the core, so their moment and levels are left out. Its PAW file is pslibrary's, regenerated with an added f projector that was set by agreement with VASP."], "structure": {"cell": {"a": 8.978, "c": 3.675}, "sites": [["Tb", "1a", 0, 0, 0], ["Tb", "1d", "1/3", "2/3", 0.5], ["Ni", "3j", 0.0995, 0.3945, 0], ["Ni", "3j", 0.393, 0.2107, 0], ["Ni", "3k", 0.0474, 0.7634, 0.5], ["Ni", "3k", 0.5469, 0.1202, 0.5], ["P", "1e", "2/3", "1/3", 0], ["P", "3j", 0.0733, 0.6295, 0], ["P", "3k", 0.2637, 0.0383, 0.5]], "relaxed_in": "r²SCAN", "starting_structure": "a calculated one from the Materials Project"}, "values": {"filled_shells": {"Tb 5d": {"electrons_per_atom": 2.6, "centre_eV": -3.65, "lower_mark_eV": null, "upper_mark_eV": -0.5}, "Ni 3d": {"electrons_per_atom": 8.8, "centre_eV": -2.45, "lower_mark_eV": -4.6, "upper_mark_eV": -0.9}, "P 3p": {"electrons_per_atom": 3.8, "centre_eV": -5.37, "lower_mark_eV": -7.4, "upper_mark_eV": -1.9}}, "states_at_the_fermi_level_per_eV_per_atom": 0.47, "mean_states_per_eV_per_atom_in_ranges_from_the_fermi_level": {"−1.5 to 0 eV": 0.78, "−0.3 to 0 eV": 0.69, "0 to 0.3 eV": 0.36, "0 to 1.5 eV": 0.4}, "shares_at_the_fermi_level_percent": {"Ni 3d": 66, "P 3p": 20, "Tb 5d": 8, "the rest": 6}, "states_at_the_fermi_level_per_eV_per_atom_of_its_element": {"Tb 5d": 0.4, "Ni 3d": 0.54, "P 3p": 0.27}}, "ground_state": {"method": "r²SCAN", "program": "our DFT code", "energy_above_hull_meV_per_atom": 0, "magnetic_order_without_4f_moments": "none"}, "notes_on_the_results": {"notes": ["Part of Tb 5d lies far down, among the s bands, which pull its lower mark down to −10.2 eV, so that isn't given as a value.", "Within 1.5 eV of the Fermi level the density of states, per eV and atom and averaged over about 0.1 eV, is highest (1.33) at −0.90 eV. It stays above half of that from −1.23 to −0.63 eV. Within 1.5 eV of the Fermi level it is lowest (0.34) at +0.15 eV."]}, "run_times": {"this_property": ["Our DFT code, r²SCAN single point with density of states (21 atoms, 250 k-points, 1,458-point k-mesh for the density of states): 1.8 min on 16 vCPUs (AMD EPYC)."]}}